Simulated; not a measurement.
{"material": "amorphous SiO₂/largely crystalline HfO₂ with an oxide layer of 50% In and 50% Sn", "family": "dipole layers between amorphous silica and largely crystalline hafnia", "design": {"dopant": "Sn", "codopant": "In", "share": 50}, "added_cations_1e14_per_cm2": {"In": 3.63, "Sn": 3.63}, "method": "Learned potentials made this structure. NEP89 quenched the two films, and PET-MAD relaxed them, and then, with every mass set to 25 u, melted the middle of the stack at 5000 K, held it at 3200 K for 4.5 ps, cooled it to 1400 K in 9 ps and then to 100 K, and relaxed it. r²SCAN at 500 eV (PAW, Γ point, dipole correction) then relaxed it for up to 12 steps, towards 0.12 eV/Å. Atoms tagged 0 stayed where the potentials put them, and those tagged 2 moved as one body. The undoped stacks' and crystalline oxides' values were calculated beforehand in the DFT code, with the same PAW files. A threshold shift is the vacuum step of a blank, which is the same stack with a layer of HfO₂, less this stack's.", "check_against_measurements": "This method missed its check: for six elements, differences between mean shifts were 0.32 V off, where 0.25 was allowed and predicting no change gives 0.44. That supports a large change's direction, and not its size. The other quantities are unchecked. No measured shift was compared for In. No measured shift was compared for Sn.", "limits": "There is no silicon channel, gate metal or fixed charge, and the layer was put at the interface by hand. The potentials have no explicit long-range electrostatics. PET-MAD's energies favour large dipoles more than r²SCAN's do, so it probably exaggerates differences between layers. The slab's free faces can set its gap. The melt's height is fixed by an assumed volume for each oxide, which the added thickness mostly repeats.", "note": "This is one small glass. Its step scatters from glass to glass by 0.6 to 1.2 V, depending on the layer, so only the mean of many is a prediction. A state's shares are as the DFT code divides it among the atoms, and another division would give other shares.", "zero_of_the_shifts": "The blank only adds HfO₂ to HfO₂, which should shift nothing, yet its vacuum step lies 0.26 ± 0.05 V from that of the stack with no layer, for an unknown cause. So the zero of these shifts is unsure by about that much, and those from the blank were mostly more negative than the measured ones. This layer's mean shift is negative from the blank and positive from the stack with no layer, so the calculation doesn't show which way it moves a threshold.", "threshold_shift_of_all_cells_V": {"mean": -0.106, "standard_error": 0.069, "cells": 125, "mean_from_the_stack_with_no_layer": 0.149}, "r2SCAN": {"vacuum_step_hafnia_less_silica_eV": -1.197, "slab_gap_eV": 2.981, "highest_filled_state_shares": {"Si": 0.0, "O": 0.95, "Hf": 0.04, "In": 0.0, "Sn": 0.0}, "lowest_empty_state_shares": {"Si": 0.02, "O": 0.58, "Hf": 0.03, "In": 0.14, "Sn": 0.22}, "threshold_shift_V": -0.199, "largest_force_left_eV_per_angstrom": 0.039, "dopants": {"In": {"effective_coordination_number": 4.74, "oxygen_bond_angstrom": 2.109, "share_of_its_oxygens_on_Si": 0.29, "share_of_its_oxygens_on_Hf": 0.57}, "Sn": {"effective_coordination_number": 4.89, "oxygen_bond_angstrom": 2.01, "share_of_its_oxygens_on_Si": 0.22, "share_of_its_oxygens_on_Hf": 0.61}}, "Si_O_Si_bridges": 44, "oxygens_on_one_Si": 8, "O_O_bonds": 0}, "structure_from_the_learned_potentials": {"cell_angstrom": [10.5, 10.5, 29.0], "elements": "Si O O Si O O O O O O O O O O Si O O O O Si O Si O Si O O O Si O O Si O Si Si O O O O O Si O O Si Si Si Si Si O O O O O O Si Si O O O Si Si Si Si O O O O O O Si Si O O O O Hf O O Hf Hf O O Hf O O O O O Hf Hf O O Hf Hf O O Hf O O O O O Hf O O O Hf Hf Hf O O Hf O O O Hf O O O O O O O O Hf O Hf Hf Hf Hf O O O O O O O O Hf Hf Hf Hf O O O O O O In O O Sn O In O O O Sn O In O In O Sn O O Sn", "tags": "1001111100110100100000001010110110011001000101000001100100111100111110012212212222211111122211212111212122211212122211221122112121112212122211111111111111111111111111", "positions_angstrom": [[5.921, 5.421, 9.878], [6.033, 1.217, 6.314], [3.886, 8.082, 8.63], [6.674, 0.48, 10.934], [7.607, 1.776, 10.515], [8.936, 6.572, 11.957], [9.838, 0.611, 9.727], [9.796, 8.744, 10.783], [4.447, 2.524, 8.041], [1.002, 2.716, 5.278], [3.446, 0.495, 12.617], [3.805, 1.426, 18.042], [8.086, 0.843, 8.0], [0.915, 7.376, 12.32], [3.244, 1.565, 8.571], [6.092, 9.52, 7.847], [10.206, 3.144, 15.914], [9.304, 9.105, 8.049], [6.905, 5.936, 6.043], [1.547, 9.244, 5.881], [5.449, 5.414, 8.293], [9.769, 4.477, 8.51], [0.288, 3.91, 7.41], [2.596, 6.413, 6.004], [5.789, 8.036, 12.837], [10.462, 9.365, 5.602], [7.57, 9.817, 10.076], [6.982, 0.121, 7.017], [7.729, 4.741, 14.558], [3.501, 3.007, 12.212], [2.14, 1.703, 5.892], [7.448, 5.055, 10.346], [3.932, 4.544, 11.906], [4.805, 9.402, 8.818], [7.857, 9.764, 5.948], [9.007, 3.116, 8.873], [1.68, 7.558, 9.844], [8.753, 5.523, 7.82], [1.642, 5.239, 5.406], [3.768, 1.595, 11.445], [5.622, 3.816, 6.142], [9.032, 7.354, 5.986], [8.516, 5.862, 6.256], [9.873, 7.88, 12.155], [4.952, 2.414, 6.49], [3.778, 0.597, 14.226], [9.152, 8.893, 6.414], [4.192, 6.049, 5.985], [2.104, 0.169, 5.34], [2.278, 7.878, 5.299], [9.487, 4.816, 5.395], [2.804, 1.71, 10.12], [3.443, 7.942, 11.754], [5.515, 5.344, 6.658], [2.284, 7.912, 8.382], [5.179, 9.372, 10.434], [2.138, 6.531, 7.559], [2.01, 1.713, 7.528], [9.128, 9.628, 9.603], [2.158, 7.058, 11.332], [8.889, 5.159, 11.149], [8.651, 1.65, 9.291], [3.814, 0.082, 8.408], [1.738, 9.137, 7.485], [10.073, 5.126, 9.98], [9.201, 3.965, 12.21], [4.896, 4.408, 10.605], [6.826, 0.039, 12.452], [5.024, 8.038, 11.429], [0.465, 4.179, 5.82], [3.65, 2.209, 5.543], [5.621, 6.884, 10.485], [7.262, 10.214, 23.656], [2.014, 3.203, 23.673], [7.489, 8.466, 19.558], [2.014, 10.208, 23.661], [4.457, 6.7, 23.722], [2.26, 8.469, 19.594], [5.886, 3.203, 22.182], [9.701, 3.207, 23.719], [7.261, 3.21, 23.649], [0.641, 10.208, 22.189], [9.703, 6.71, 23.713], [4.408, 9.747, 14.911], [7.514, 2.19, 14.202], [8.682, 10.185, 19.843], [0.852, 3.11, 19.987], [4.858, 3.195, 18.212], [7.528, 5.042, 19.576], [2.014, 6.71, 23.672], [4.457, 3.198, 23.717], [0.643, 3.209, 22.198], [2.367, 4.973, 19.58], [10.139, 1.529, 13.833], [10.026, 4.958, 21.904], [2.301, 1.483, 19.561], [2.05, 8.456, 21.71], [1.014, 1.512, 17.808], [6.17, 10.232, 20.104], [7.629, 10.129, 15.31], [7.298, 8.457, 21.704], [10.26, 6.633, 18.274], [10.025, 8.459, 21.898], [3.388, 3.189, 19.813], [2.053, 4.96, 21.716], [8.556, 8.458, 23.286], [3.306, 1.45, 23.295], [7.606, 1.431, 19.575], [0.929, 6.667, 20.07], [7.3, 4.966, 21.7], [10.118, 3.224, 18.338], [4.457, 10.2, 23.72], [8.904, 4.852, 17.932], [9.703, 10.208, 23.712], [8.553, 1.458, 23.284], [7.297, 1.459, 21.698], [10.331, 10.132, 16.18], [8.718, 6.766, 19.611], [10.025, 1.461, 21.9], [4.77, 1.451, 21.898], [0.878, 10.31, 19.981], [6.169, 6.724, 20.063], [4.775, 4.954, 21.907], [3.306, 8.45, 23.295], [6.15, 3.242, 19.796], [4.794, 6.836, 18.088], [8.553, 4.958, 23.287], [10.119, 10.21, 18.35], [5.887, 10.204, 22.187], [8.664, 3.238, 19.816], [3.372, 10.248, 19.978], [3.406, 6.751, 19.659], [2.05, 1.463, 21.71], [4.774, 8.452, 21.904], [9.679, 6.789, 16.268], [7.263, 6.709, 23.666], [8.997, 1.478, 18.038], [0.644, 6.709, 22.195], [5.892, 6.704, 22.192], [3.309, 4.951, 23.3], [8.967, 8.613, 15.71], [4.934, 1.708, 14.491], [3.586, 8.658, 18.008], [4.75, 5.022, 13.226], [0.945, 4.952, 18.125], [7.252, 7.54, 15.373], [3.833, 4.902, 18.03], [5.801, 3.688, 14.328], [2.453, 1.025, 15.042], [4.658, 6.864, 16.065], [0.665, 1.358, 15.66], [6.32, 1.036, 17.951], [8.501, 0.273, 13.47], [2.659, 5.509, 11.523], [9.434, 8.75, 13.502], [6.087, 8.541, 18.112], [9.132, 3.357, 14.097], [6.428, 5.493, 17.9], [7.756, 5.706, 16.315], [5.855, 3.256, 16.414], [6.525, 1.265, 15.879], [8.746, 8.726, 17.787], [4.828, 10.173, 18.545], [0.795, 8.413, 18.188], [5.242, 1.322, 10.839], [5.428, 8.064, 14.754]]}, "structure_after_r2SCAN": {"cell_angstrom": [10.5, 10.5, 29.0], "elements": "Si O O Si O O O O O O O O O O Si O O O O Si O Si O Si O O O Si O O Si O Si Si O O O O O Si O O Si Si Si Si Si O O O O O O Si Si O O O Si Si Si Si O O O O O O Si Si O O O O Hf O O Hf Hf O O Hf O O O O O Hf Hf O O Hf Hf O O Hf O O O O O Hf O O O Hf Hf Hf O O Hf O O O Hf O O O O O O O O Hf O Hf Hf Hf Hf O O O O O O O O Hf Hf Hf Hf O O O O O O In O O Sn O In O O O Sn O In O In O Sn O O Sn", "tags": "1001111100110100100000001010110110011001000101000001100100111100111110012212212222211111122211212111212122211212122211221122112121112212122211111111111111111111111111", "positions_angstrom": [[5.922, 5.444, 9.86], [6.033, 1.217, 6.314], [3.886, 8.082, 8.63], [6.617, 0.472, 10.899], [7.583, 1.767, 10.514], [8.924, 6.63, 11.908], [9.822, 0.627, 9.736], [9.837, 8.726, 10.679], [4.447, 2.524, 8.041], [1.002, 2.716, 5.278], [3.443, 0.516, 12.54], [3.743, 1.65, 17.729], [8.086, 0.843, 8.0], [0.909, 7.391, 12.294], [3.244, 1.565, 8.571], [6.092, 9.52, 7.847], [10.218, 3.339, 15.678], [9.304, 9.105, 8.049], [6.905, 5.936, 6.043], [1.547, 9.244, 5.881], [5.449, 5.414, 8.293], [9.769, 4.477, 8.51], [0.288, 3.91, 7.41], [2.596, 6.413, 6.004], [5.771, 8.113, 12.785], [10.462, 9.365, 5.602], [7.57, 9.815, 10.083], [6.982, 0.121, 7.017], [7.736, 4.905, 14.286], [3.455, 3.05, 12.128], [2.14, 1.703, 5.892], [7.45, 5.09, 10.31], [3.869, 4.584, 11.807], [4.805, 9.402, 8.818], [7.857, 9.764, 5.948], [9.005, 3.133, 8.914], [1.649, 7.598, 9.824], [8.753, 5.523, 7.82], [1.642, 5.239, 5.406], [3.744, 1.633, 11.384], [5.622, 3.816, 6.142], [9.032, 7.354, 5.986], [8.516, 5.862, 6.256], [9.885, 7.922, 12.07], [4.952, 2.414, 6.49], [3.791, 0.783, 14.12], [9.152, 8.893, 6.414], [4.192, 6.049, 5.985], [2.104, 0.169, 5.34], [2.278, 7.878, 5.299], [9.487, 4.816, 5.395], [2.748, 1.719, 10.092], [3.434, 7.937, 11.701], [5.515, 5.344, 6.658], [2.284, 7.912, 8.382], [5.188, 9.404, 10.423], [2.138, 6.531, 7.559], [2.01, 1.713, 7.528], [9.119, 9.645, 9.578], [2.135, 7.074, 11.287], [8.901, 5.238, 11.069], [8.637, 1.66, 9.298], [3.814, 0.082, 8.408], [1.738, 9.137, 7.485], [10.097, 5.212, 9.923], [9.279, 4.018, 12.058], [4.888, 4.425, 10.556], [6.752, 0.079, 12.432], [5.013, 8.053, 11.394], [0.465, 4.179, 5.82], [3.65, 2.209, 5.543], [5.634, 6.913, 10.455], [7.168, 10.449, 23.328], [1.92, 3.438, 23.345], [7.409, 8.678, 19.238], [1.921, 10.443, 23.333], [4.364, 6.935, 23.394], [2.193, 8.685, 19.282], [5.793, 3.438, 21.853], [9.608, 3.442, 23.391], [7.168, 3.445, 23.321], [0.548, 10.443, 21.861], [9.61, 6.945, 23.385], [4.513, 10.037, 14.929], [7.526, 2.338, 13.983], [8.587, 10.404, 19.525], [0.788, 3.342, 19.668], [4.792, 3.419, 17.908], [7.46, 5.246, 19.275], [1.92, 6.945, 23.343], [4.364, 3.433, 23.389], [0.55, 3.444, 21.87], [2.278, 5.181, 19.259], [10.156, 1.673, 13.629], [9.933, 5.193, 21.576], [2.245, 1.704, 19.256], [1.957, 8.691, 21.381], [0.956, 1.716, 17.526], [6.076, 10.439, 19.777], [7.636, 10.279, 15.107], [7.205, 8.692, 21.376], [10.174, 6.881, 17.989], [9.931, 8.694, 21.57], [3.322, 3.409, 19.501], [1.96, 5.195, 21.388], [8.463, 8.693, 22.958], [3.212, 1.686, 22.966], [7.532, 1.656, 19.263], [0.844, 6.902, 19.749], [7.206, 5.201, 21.372], [10.055, 3.448, 18.031], [4.363, 10.435, 23.392], [8.839, 5.067, 17.645], [9.61, 10.443, 23.384], [8.46, 1.693, 22.955], [7.203, 1.694, 21.37], [10.304, 10.319, 15.923], [8.627, 6.965, 19.337], [9.932, 1.696, 21.571], [4.677, 1.686, 21.57], [0.8, 10.539, 19.674], [6.065, 6.964, 19.726], [4.682, 5.189, 21.578], [3.212, 8.685, 22.967], [6.075, 3.457, 19.49], [4.73, 7.022, 17.842], [8.46, 5.193, 22.958], [10.044, 10.419, 18.074], [5.794, 10.439, 21.859], [8.597, 3.455, 19.505], [3.302, 10.471, 19.649], [3.317, 6.956, 19.372], [1.956, 1.698, 21.382], [4.68, 8.687, 21.576], [9.679, 6.945, 15.96], [7.17, 6.944, 23.337], [8.926, 1.692, 17.723], [0.551, 6.944, 21.866], [5.799, 6.939, 21.864], [3.215, 5.186, 22.972], [8.987, 8.765, 15.452], [4.926, 1.926, 14.249], [3.541, 8.845, 17.722], [4.651, 5.15, 13.1], [0.867, 5.181, 17.813], [7.251, 7.717, 15.19], [3.752, 5.115, 17.728], [5.819, 3.875, 14.116], [2.462, 1.218, 14.905], [4.591, 7.022, 15.818], [0.653, 1.533, 15.435], [6.248, 1.25, 17.664], [8.51, 0.435, 13.265], [2.59, 5.513, 11.392], [9.451, 8.883, 13.336], [6.04, 8.766, 17.754], [9.137, 3.497, 13.93], [6.356, 5.68, 17.612], [7.715, 5.876, 16.041], [5.875, 3.451, 16.169], [6.499, 1.407, 15.616], [8.746, 8.847, 17.544], [4.756, 10.382, 18.206], [0.757, 8.641, 17.872], [5.204, 1.349, 10.748], [5.444, 8.31, 14.681]]}, "run_times": ["melt and quench of 2 cells with the learned potential PET-MAD, 64 runs (166 atoms): 2,500 to 6,075 s each on 4 vCPUs (AMD EPYC, Intel Xeon).", "r²SCAN relaxation, 127 runs (166 atoms): 131 to 1,155 s each on 16 vCPUs (AMD EPYC, Intel Xeon).", "HSE06 single point, 4 runs (166 atoms): 437 to 1,219 s each on 16 vCPUs (AMD EPYC, Intel Xeon)."]}